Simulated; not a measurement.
{"formula": "CoZn4", "space_group": "I4/m", "property": "relaxed structure and formation energy", "method": {"name": "r²SCAN", "program": "dft", "known_error": "On magnetic metals in our tests, it missed measured formation enthalpies by 0.08 eV per atom and volumes by 2% on average. Its competing phases and elements may have used any of our builds. Put on one zero, their energies agreed within 0.13 meV per atom in nine of ten, but about one magnetic run in fifty ended in another state."}, "notes": ["A learned potential took the relaxation's first steps, and DFT finished it. No distortion of lower symmetry was looked for, except any that an order of spins or orbitals brings, so the crystal may be unstable against one.", "The hull is built from a list of measured and predicted phases of these elements, in the same method. Most of those were relaxed by a learned potential and then loosely by DFT, which in a few left the potential's cell as it was.", "In our tests the cohesive energies of 22 transition metals missed by 0.4 eV per atom on average, and a compound carries its elements' errors in proportion.", "The states at the Fermi level are averaged over about 0.1 eV.", "The formation energy is relative to ferromagnetic fcc Co (lower in r²SCAN than its usual form) and hcp Zn.", "Our list of phases has no other structure of this formula, so none was compared.", "r²SCAN puts the magnetic metals Cr, Fe and Co too low in energy beside many of their compounds, so one that has been made can seem unstable, most of all where that element is among its competing phases. In our tests, the formation energies of CoSb, Co₂P, Zr₂Co, HfCo₂, FeGe, FeSi and Cr₃Si lay about 0.1 to 0.2 eV per atom above measured ones, but those of Pt's alloys with Cr or Fe (CrPt₃, FePt, FePt₃ and Fe₃Pt) lay about as far below.", "r²SCAN can give a metal moments that are too large, or that the real one lacks, and can choose the wrong order."], "values": {"formation_energy_eV_per_atom": -0.026, "energy_above_hull_meV_per_atom": 40, "cohesive_energy_eV_per_atom": 2.15, "band_gap_eV": 0.0, "states_at_fermi_level_per_eV_per_atom": 0.14, "unenhanced_sommerfeld_coefficient_mJ_per_K2_per_mol_of_atoms": 0.33, "density_g_per_cm3": 8.21, "volume_Å3_per_atom": 12.96, "magnetic_order": "ferromagnetic", "kind_of_order_is_decided_in_this_method": true, "net_moment_μB_per_formula_unit": 1.01, "dimensions_of_bonding": 3, "is_polar": false, "nearest_neighbours_Å": {"Co–Zn": 2.57}, "neighbours": {"Co": "12 Zn (8 at 2.57 and 4 at 2.75 Å) [cuboctahedron]", "Zn": "3 Co (2 at 2.57 and 1 at 2.75 Å) and 9 Zn at 2.58 to 2.81 Å [cuboctahedron]"}, "shortest_distances_of_other_pairs_Å": {"Co–Co": 3.5}, "lowest_mixture_of_other_formulas": [{"formula": "Co2Zn11", "space_group": "I-43m", "share_of_atoms": 0.812, "formation_energy_eV_per_atom": -0.065, "structure_is_from": "the Materials Project"}, {"formula": "Co2Zn3", "space_group": "P4_132", "share_of_atoms": 0.188, "formation_energy_eV_per_atom": -0.069, "structure_is_from": "our own calculations"}], "energy_above_that_mixture_meV_per_atom": 40}, "structure": {"cell": {"a": 6.089, "c": 3.496}, "sites": [["Co", "2a", 0, 0, 0], ["Zn", "8h", 0.2082, 0.4002, 0]], "relaxed_in": "r²SCAN", "before_relaxation": {"source": "a calculated one from the Alexandria database", "space_group": "I4/m", "cell": {"a": 6.127, "c": 3.582}, "sites": [["Co", "2a", 0, 0, 0], ["Zn", "8h", 0.2094, 0.3985, 0]]}}, "notes_on_the_results": {"notes": ["The relaxed crystal is itself among the listed phases, one from Alexandria."]}, "run_times": {"relaxation_and_ground_state": ["The learned potential PET-OMat, first guess at the structure, which DFT may not use (5 atoms): 7 s on 4 vCPUs (AMD EPYC).", "r²SCAN single point, 6 runs: from 7 s (5 atoms, 160 k-points, spin-polarised) to 20 s (5 atoms, 1,296 k-points, spin-polarised) on 4 vCPUs (AMD EPYC), summing to 81 s.", "r²SCAN single point, 6 runs (spin-polarised): from 9 s (10 atoms, 384 k-points, light settings) to 47 s (20 atoms, 384 k-points, light settings) on 16 vCPUs (AMD EPYC), summing to 2.3 min.", "r²SCAN relaxation, 2 runs (spin-polarised, 6 steps): 9 s (5 atoms, 648 k-points) and 19 s (10 atoms, 324 k-points) on 16 vCPUs (AMD EPYC).", "r²SCAN single point with band energies (5 atoms, 1,296 k-points, bands at 414 k-points, spin-polarised): 12 s on 16 vCPUs (AMD EPYC).", "r²SCAN single point with band energies, 3 runs (5 atoms, 1,296 k-points, spin-polarised): from 20 s (bands at 45 k-points) to 23 s (bands at 23 k-points) on 4 vCPUs (AMD EPYC), summing to 65 s.", "Together these used 58 vCPU-minutes."]}}